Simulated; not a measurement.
{"formula": "MgGaAlO4", "space_group": "P4_122", "property": "effective masses", "method": {"name": "r²SCAN without spin–orbit coupling or phonons, as the bare bands' conductivity masses, averaged over each edge's carriers at 300 K", "program": "The DFT code and BoltzTraP2 26.3.1", "known_error": "In our tests against HSE06 with spin–orbit coupling, r²SCAN's mean masses were 8% off for the electrons of 12 semiconductors and 13% off for the holes of nine, which were mostly too light."}, "notes": ["The distance to the next band is the least at one k-point, among the states within 0.1 eV of the edge.", "The remaining notes are on the crystal's structure and ground state.", "The gap in r²SCAN is typically 20 to 30% too narrow, by our tests."], "values": {"electron_mass_mₑ": 0.36, "electron_density_of_states_mass_mₑ": 0.36, "effective_density_of_conduction_states_at_300_K_per_cm3": 5.3e+18, "conduction_bottom_at": "Γ", "distance_to_the_next_conduction_band_eV": 2.1, "hole_mass_mₑ": 2.5, "hole_density_of_states_mass_mₑ": 9.1, "effective_density_of_valence_states_at_300_K_per_cm3": 6.9e+20, "valence_top_at": "Γ", "distance_to_the_next_valence_band_eV": 0.0}, "structure": {"cell": {"a": 5.769, "c": 8.107}, "sites": [["Mg", "4a", 0, 0.2483, 0], ["Ga", "4c", 0.254, 0.254, 0.375], ["Al", "4b", 0.5, 0.2478, 0], ["O", "8d", 0.0183, 0.2653, 0.7474], ["O", "8d", 0.2648, 0.4854, 0.985]], "relaxed_in": "r²SCAN", "starting_structure": "a calculated one from the Open Quantum Materials Database"}, "ground_state": {"method": "r²SCAN", "program": "dft", "energy_above_hull_meV_per_atom": 0, "magnetic_order": "none"}, "notes_on_the_results": {"notes": ["Three bands meet at the valence top."]}, "run_times": {"this_property": ["r²SCAN single point with band energies, 6 runs (28 atoms, 36 k-points): from 8 s (bands at 30 k-points) to 39 s (bands at 320 k-points) on 16 vCPUs (AMD EPYC), summing to 2.9 min.", "BoltzTraP2, band interpolation and Boltzmann transport (28 atoms, 9 bands, 605 irreducible k-points): 23 s on 4 vCPUs (AMD EPYC).", "Together these used 48 vCPU-minutes."]}}